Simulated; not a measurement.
{"formula": "CoMn5S8", "space_group": "F-43m", "property": "orbital make-up of the electronic states", "method": {"name": "r²SCAN, with Löwdin's projections of the states", "program": "our DFT code", "known_error": "In our tests on 61 crystals, our DFT code and VASP agreed within 0.05 eV on a centre and 1 point on a share nine times in ten, but another choice of orbitals often changes a share by 10 to 60% of itself, and typically moves a centre by 0.1 eV, or by 0.3 for an early metal's d and 0.7 for a metal's p."}, "notes": ["Our DFT code projects the states on free atoms' orbitals, made orthogonal by Löwdin's method, and our own script averages over energy, so counts and shares are approximate.", "A shell's centre is the mean energy of the middle 80% of its filled states, over all its element's atoms, and its marks are the means around their 10% and 90% points. Its count includes its share of the bonds, so a formally empty shell has one too.", "Energies are from the Fermi level, and states are counted down to −12 eV, or −17 for S 3p. A shell may have gaps between its marks, so its centre is a mean and needn't be a level. Weight in a distant band can pull a mark far out, and the centre too.", "Densities of states are of both spins, and are converged to about 5%, except beside narrow peaks and in dips. Those at the Fermi level are averaged over about 0.1 eV, so beside a steep edge they take in its tail.", "The rest of the states lies in shells that aren't named, such as most elements' outer s, or in no orbital, as between the atoms. Most metals' empty p shells aren't projected on, so their neighbours' counts and shares take in part of that weight.", "The remaining notes are on the crystal's structure and ground state.", "Without a U, r²SCAN can turn an insulating sulfide or selenide with moments into a metal, as r²SCAN did GaV₄S₈ in our tests, though most such metals had no gap in HSE06 either.", "r²SCAN can give a metal moments that are too large, or that the real one lacks, and can choose the wrong order.", "r²SCAN's large moments on Mn made several metals' volumes over 5% too large in our tests."], "structure": {"cell": {"a": 10.029}, "sites": [["Co", "4a", 0, 0, 0], ["Mn", "4c", 0.25, 0.25, 0.25], ["Mn", "16e", 0.6249, 0.6249, 0.6249], ["S", "16e", 0.3841, 0.3841, 0.3841], ["S", "16e", 0.8697, 0.8697, 0.8697]], "relaxed_in": "r²SCAN", "starting_structure": "a calculated one from the Alexandria database"}, "values": {"filled_shells": {"Co 3d": {"electrons_per_atom": 7.5, "centre_eV": -2.7, "lower_mark_eV": -4.9, "upper_mark_eV": -0.8}, "Mn 3d": {"electrons_per_atom": 5.3, "centre_eV": -3.29, "lower_mark_eV": -5.0, "upper_mark_eV": -1.2}, "S 3p": {"electrons_per_atom": 4.8, "centre_eV": -3.67, "lower_mark_eV": -5.7, "upper_mark_eV": -1.3}}, "states_at_the_fermi_level_per_eV_per_atom": 0.39, "mean_states_per_eV_per_atom_in_ranges_from_the_fermi_level": {"−1.5 to 0 eV": 0.46, "−0.3 to 0 eV": 0.3, "0 to 0.3 eV": 0.42, "0 to 1.5 eV": 0.38}, "shares_at_the_fermi_level_percent": {"S 3p": 45, "Mn 3d": 33, "Co 3d": 16, "the rest": 6}, "states_at_the_fermi_level_per_eV_per_atom_of_its_element": {"Co 3d": 0.85, "Mn 3d": 0.36, "S 3p": 0.31}}, "ground_state": {"method": "r²SCAN", "program": "our DFT code", "energy_above_hull_meV_per_atom": 23, "magnetic_order": "ferrimagnetic"}, "notes_on_the_results": {"notes": ["Within 1.5 eV of the Fermi level the density of states, per eV and atom and averaged over about 0.1 eV, is highest (0.72) at the upper end of that range. Within 1.5 eV of the Fermi level it is lowest (0.18) at +0.70 eV.", "The remaining notes are on the crystal's structure and ground state.", "Against the structure on which the magnetic orders were first compared, the lowest one's relaxation shifts atoms by up to 0.04 Å."]}, "run_times": {"this_property": ["Our DFT code, r²SCAN single point with density of states (14 atoms, 6×6×6 k-mesh, 12×12×12 k-mesh for the density of states, spin-polarised): 52 s on 16 vCPUs (AMD EPYC)."]}}